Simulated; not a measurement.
{"formula": "AgAu3Zn2", "space_group": "Cmmm", "property": "electric field gradients and quadrupole couplings", "method": {"name": "r²SCAN", "program": "dft", "known_error": "These runs use's own PAW data, which differ from the ground state's."}, "notes": ["The gradients are for atoms at rest. Vzz is the tensor's principal value of largest size. A coupling is the size of eQVzz/h, for the isotope's tabulated quadrupole moment Q (Stone, IAEA, INDC(NDS)-0833, 2021). A site's number counts its element's sites in the structure's order.", "Spin–orbit coupling is left out, which can move the gradients at and beside Au. In our tests it moved some heavy elements' by next to nothing, and Bi's in Bi₂Se₃ by over half."], "caution": "Some of these results are doubtful; see the notes after them.", "structure": {"cell": {"a": 4.61, "b": 13.73, "c": 3.087}, "sites": [["Ag", "2a", 0, 0, 0], ["Au", "2c", 0.5, 0, 0.5], ["Au", "4j", 0, 0.1803, 0.5], ["Zn", "4i", 0, 0.3418, 0]], "relaxed_in": "r²SCAN", "starting_structure": "a calculated one from the Alexandria database"}, "values": {"sites": {"Ag": {"Vzz_1e21_V_per_m2": 2.36, "asymmetry": 0.64}, "Au1": {"Vzz_1e21_V_per_m2": 8.84, "asymmetry": 0.69, "Vzz_axis": "along b", "isotope": "197Au", "quadrupole_coupling_size_MHz": 117, "highest_NQR_line_MHz": 62.9}, "Au2": {"Vzz_1e21_V_per_m2": -1.78, "asymmetry": 0.78, "Vzz_axis": "along b", "isotope": "197Au", "quadrupole_coupling_size_MHz": 23.6, "highest_NQR_line_MHz": 12.9}, "Zn": {"Vzz_1e21_V_per_m2": -1.36, "asymmetry": 0.79, "isotope": "67Zn", "quadrupole_coupling_size_MHz": 4.0, "highest_NQR_line_MHz": 1.1}}}, "ground_state": {"method": "r²SCAN", "program": "dft", "energy_above_hull_meV_per_atom": 19, "magnetic_order": "none"}, "notes_on_the_results": {"notes": ["At Au2, a coarser mesh of k-points changes the gradient by 8%.", "By Löwdin's projections in the DFT code, Au1's d orbitals hold 9.79 electrons, and dxy + dx²−y² − (dxz + dyz)/2 − dz² is +0.01, with z along the axis of Vzz; Au2's d orbitals hold 9.80 electrons, and dxy + dx²−y² − (dxz + dyz)/2 − dz² is 0.00, with z along the axis of Vzz. These counts move charge from anions to cations, so they compare only between sites with like neighbours, and to about 0.03 electron. A positive imbalance makes Vzz more positive, but uneven p orbitals, which aren't counted, often outweigh it.", "The gradient at Au1 and Au2 is less sure than the known error says. Those of linear gold(I) were 11 to 38% too small, and those of square-planar gold(III) up to 1.9 mm/s off, most of all where the measured one is near zero.", "At Ag and Zn, a coarser mesh of k-points may change the gradient by up to a quarter, or by 0.04 × 10²¹ V/m² where it is small."]}, "run_times": {"this_property": ["r²SCAN single point with electric field gradients (6 atoms, 3,888 k-points): 70 s on 4 vCPUs (Intel Xeon).", "r²SCAN single point with electric field gradients on a coarser k-mesh as a check (6 atoms, 1,950 k-points): 28 s on 4 vCPUs (Intel Xeon).", "r²SCAN single point (6 atoms, 864 k-points): 26 s on 4 vCPUs (AMD EPYC).", "Together these used 8.3 vCPU-minutes."]}}